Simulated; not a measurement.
{"formula": "La4O4Se2S", "space_group": "Amm2", "property": "Seebeck coefficient against doping and temperature", "of": {"carriers": "electrons"}, "method": {"name": "Boltzmann equation at a constant relaxation time, on r²SCAN's bands with spin–orbit coupling", "program": "The DFT code and BoltzTraP2 26.3.1", "known_error": "In our only tests with gaps over 1 eV in r²SCAN, on three oxides and TiCoSb, whose gaps reach 2.2 eV, it fell short of all 14 measured coefficients, typically by a third. Our checks add no k-points between the lines that a note describes, so a value can occasionally be off by several times what they show, above all where many bands cross near an edge, as in a supercell."}, "notes": ["Each mass is that of one parabolic band with as many electrons and the same conductivity or Seebeck coefficient.", "While one sign of carrier conducts, the coefficient depends on how the relaxation time changes with energy, and not on its length. The second set of values has scattering in proportion to the density of states, which in doped crystals missed measurements by more, nearly always falling short, and sometimes had the wrong sign.", "Doping only moves the Fermi level in the static crystal's bands, which is crude at 10²¹ per cm³. Phonon drag and polarons are left out, and whether the crystal can be so doped or so heated isn't calculated.", "The remaining notes are on the crystal's structure and ground state.", "The gap in r²SCAN is typically 20 to 30% too narrow, by our tests."], "caution": "Some of these results are doubtful; see the notes after them.", "values": {"net_doping_per_cm3": [1e+18, 1e+19, 1e+20, 1e+21], "seebeck_coefficient_microvolt_per_K": {"300 K": [-482, -289, -131, -41], "600 K": [-599, -403, -219, -77], "900 K": [-661, -463, -271, -101]}, "seebeck_coefficient_with_scattering_by_density_of_states_microvolt_per_K": {"300 K": [-414, -221, -65, -21], "600 K": [-516, -320, -143, -56], "900 K": [-587, -390, -204, -85]}, "seebeck_coefficient_by_axis_microvolt_per_K": {"a": {"300 K": [-484, -291, -134, -43], "600 K": [-603, -407, -223, -78], "900 K": [-665, -467, -274, -103]}, "b": {"300 K": [-467, -273, -111, -10], "600 K": [-565, -368, -182, -21], "900 K": [-612, -415, -221, -35]}, "c": {"300 K": [-446, -251, -73, 47], "600 K": [-514, -316, -119, 70], "900 K": [-552, -353, -154, 52]}}, "conductivity_over_relaxation_time_1e18_per_ohm_m_s": {"300 K": [0.077, 0.76, 7.1, 56], "600 K": [0.068, 0.68, 6.5, 54], "900 K": [0.062, 0.62, 6.0, 52]}, "conductivity_over_relaxation_time_by_axis_1e18_per_ohm_m_s": {"a": {"300 K": [0.21, 2.1, 20, 160], "600 K": [0.19, 1.9, 18, 160], "900 K": [0.18, 1.8, 17, 150]}, "b": {"300 K": [0.014, 0.14, 1.2, 5.0], "600 K": [0.01, 0.1, 0.92, 4.4], "900 K": [0.0078, 0.077, 0.71, 3.7]}, "c": {"300 K": [0.0085, 0.082, 0.57, 0.32], "600 K": [0.0047, 0.046, 0.34, 0.38], "900 K": [0.0027, 0.026, 0.21, 0.39]}}, "undoped_seebeck_coefficient_microvolt_per_K": {"900 K": -580}, "undoped_seebeck_coefficient_with_scattering_by_density_of_states_microvolt_per_K": {"900 K": -927}, "undoped_seebeck_coefficient_by_axis_microvolt_per_K": {"a": {"900 K": -798}, "b": {"900 K": 706}, "c": {"900 K": null}}, "undoped_conductivity_over_relaxation_time_1e18_per_ohm_m_s": {"900 K": 9e-05}, "undoped_conductivity_over_relaxation_time_by_axis_1e18_per_ohm_m_s": {"a": {"900 K": 0.00023}, "b": {"900 K": 3.5e-05}, "c": {"900 K": 6.2e-06}}, "undoped_carriers_of_each_sign_per_cm3": {"900 K": 1100000000000000.0}, "fermi_level_above_the_conduction_band_bottom_eV": {"300 K": [-0.08, -0.01, 0.08, 0.28], "600 K": [-0.22, -0.1, 0.04, 0.27], "900 K": [-0.39, -0.21, -0.02, 0.25]}, "conductivity_mass_in_electron_masses": {"300 K": [0.37, 0.37, 0.4, 0.51], "600 K": [0.41, 0.41, 0.43, 0.52], "900 K": [0.45, 0.46, 0.47, 0.54]}, "seebeck_mass_in_electron_masses": {"300 K": [0.91, 0.93, 1.1, 1.4], "600 K": [1.1, 1.1, 1.2, 1.3], "900 K": [1.2, 1.2, 1.2, 1.2]}, "highest_power_factor_over_relaxation_time_1e10_W_per_m_K2_s": {"300 K": 14, "600 K": 39, "900 K": 62}, "doping_at_that_power_factor_per_cm3": {"300 K": 3e+20, "600 K": 4e+20, "900 K": 5e+20}, "seebeck_coefficient_at_that_power_factor_microvolt_per_K": {"300 K": -85, "600 K": -130, "900 K": -154}, "with_a_coefficient_of_at_least_100_microvolt_per_K": {"highest_power_factor_over_relaxation_time_1e10_W_per_m_K2_s": {"300 K": 13}, "doping_at_that_power_factor_per_cm3": {"300 K": 2e+20}, "seebeck_coefficient_at_that_power_factor_microvolt_per_K": {"300 K": -102}}, "gap_of_these_bands_eV": 1.92}, "structure": {"cell": {"a": 8.497, "b": 4.082, "c": 13.141}, "sites": [["La", "2a", 0, 0, 0], ["La", "2b", 0.5, 0, 0.0249], ["La", "4c", 0.2326, 0, 0.6913], ["O", "2a", 0, 0, 0.5889], ["O", "2b", 0.5, 0, 0.6232], ["O", "4c", 0.2415, 0, 0.0948], ["Se", "4c", 0.3543, 0, 0.3633], ["S", "2a", 0, 0, 0.3149]], "relaxed_in": "r²SCAN", "starting_structure": "a calculated one, made by putting other elements into a structure from the Materials Project or the Crystallography Open Database and relaxing it with the learned potential PET-OMat"}, "ground_state": {"method": "r²SCAN", "program": "dft", "energy_above_hull_meV_per_atom": 2, "magnetic_order": "none"}, "notes_on_the_results": {"notes": ["The bands have a gap of 1.92 eV, against a gap of 1.96 eV without spin–orbit coupling. r²SCAN puts empty f bands too low and filled ones too high, so these results would be unreliable if the narrow f bands of La lay near a band edge, which this calculation doesn't tell.", "Within 0.3 eV of their bottom, the conduction bands have minima at the zone-boundary point k = (0.5, 0, 0) (one valley). Here k is in the reciprocal axes of the conventional cell. Valleys with a barrier of under 15 meV between them count as one. Where two bands cross, the interpolation can make the crossing look like a valley.", "The sums count the calculated bands' states within 1.2 eV of the band edges, with BoltzTraP2's limit on the Fermi function's argument (fd._FD_XMAX) set to 60. For the second set, our script finds the mean squared velocity at each energy in bins of 0.005 meV, on up to eight randomly shifted k-meshes.", "BoltzTraP2 interpolated the bands from 2,319 k-points that symmetry leaves distinct, and misses further points near the edges by about 1 meV. The crystal's lattice planes lie up to 8.5 Å apart, so each k-point near a band edge was put on a line of 12 across the zone, at right angles to those planes. As a check, the sums were repeated with lines of half as many, and with a Fourier series that is smoother from one line to the next, each time with other random shifts. That changes the given tables of Seebeck coefficients and conductivities by 3% or less, with a coefficient's size taken as at least 86 μV/K and at most 500. Any that it changes by over 5%, or doesn't give, is null, as is an axis's coefficient wherever its conductivity is. So is any mass or power factor that rests on one, or itself changes by over 10%, or whose best doping isn't settled.", "The undoped values hang on the gap, and the coefficient above all on the assumption that electrons and holes have the same relaxation time. At 900 K they hold only for a perfect crystal, since a real one's defects can outnumber so few carriers. At 300 and 600 K so few carriers cross the gap that they aren't given.", "The values without an axis are for grains of all orientations side by side. It can conduct under 5% as well along b and along c as it does at best, so the coefficient there is of little use.", "The highest power factor is sought among the dopings of 10¹⁷ to 10²¹ per cm³ that give the coefficient the carriers' own sign, and leave the Fermi level within 0.5 eV of the gap. At 300 K its coefficient is under 100 μV/K in size, so the carriers' own conduction of heat would leave a poor thermoelectric."]}, "run_times": {"this_property": ["r²SCAN+SOC single point with band energies, 4 runs (11 atoms, 48 k-points): from 18 s (bands at 40 k-points) to 61 s (bands at 249 k-points) on 16 vCPUs (AMD EPYC), summing to 3.0 min.", "r²SCAN+SOC single point with band energies, 8 runs (11 atoms, 48 k-points): from 2.2 min (bands at 222 k-points) to 4.4 min (bands at 221 k-points) on 16 vCPUs (Intel Xeon), summing to 28 min.", "BoltzTraP2, band interpolation and Boltzmann transport, 3 runs (11 atoms, 14 bands): from 47 s to 99 s (both of those: 2,319 irreducible k-points) on 4 vCPUs (AMD EPYC), summing to 3.9 min.", "BoltzTraP2, band interpolation and search for valleys (11 atoms, 14 bands, 550 irreducible k-points): 13 s on 4 vCPUs (AMD EPYC).", "Together these used 8.6 vCPU-hours."]}}